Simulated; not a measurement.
{"formula": "WOCl4", "space_group": "I4", "property": "the optical frequencies, with the atoms that move in each", "method": {"name": "lattice dynamics at Γ, starting from the crystal as relaxed in r²SCANh", "program": "our DFT code", "run_in": "r²SCANh", "as_run": ["Our DFT code calculated the vibrations at Γ by perturbation theory in r²SCANh, for the relaxed crystal. The force constants come from a coarser k-mesh than usual, and are corrected by the change that r²SCAN shows between the two."], "in_general": "The harmonic frequencies at the zone centre of the primitive cell are calculated in the ground state's own method and magnetic order, for a metal or an insulator. They leave out the longitudinal shift, anharmonicity and the rest of the zone, so they can't show that a crystal is stable. Against 15 or more crystals' measurements, r²SCAN's and HSE06's highest frequency was typically 2 or 3% off, more if soft. Our DFT code gives the force constants, or VASP the forces on displaced atoms, from which our own scripts take them. The scripts impose the crystal's symmetry and the acoustic sum rule, and find the modes."}, "notes": ["Our DFT code calculated the vibrations at Γ by perturbation theory in r²SCANh, for the relaxed crystal. The force constants come from a coarser k-mesh than usual, and are corrected by the change that r²SCAN shows between the two."], "values": {"lowest_optical_vibration_at_Γ_in_cm⁻¹": 59, "highest_vibration_at_Γ_without_the_longitudinal_shift_in_cm⁻¹": 865}, "structure": {"cell": {"a": 8.795, "c": 3.941}, "sites": [["W", "2a", 0, 0, 0], ["O", "2a", 0, 0, 0.4349], ["Cl", "8c", 0.0649, 0.7508, 0.9195]], "relaxed_in": "r²SCANh", "starting_structure": "a measured one from the Crystallography Open Database"}, "notes_on_the_results": {"notes": ["Optical vibrations at Γ in cm⁻¹, each with the element that has the largest share of its kinetic energy: 59 (100% Cl), 106 (100% Cl), 125 (×2, 93% Cl), 141 (×2, 85% Cl), 172 (60% Cl), 217 (100% Cl), 328 (100% Cl), 340 (×2, 75% O), 365 (×2, 74% Cl), 402 (98% Cl), 865 (94% O). In a polar crystal these are the transverse frequencies.", "Each element's frequency in cm⁻¹, if one of its atoms moved in every primitive cell, all in step, with the other atoms held, as a root mean square over sites and directions: W 214, O 553 and Cl 228. That leaves out the forces between an atom and its own copies, the nearest 3.9 Å away, so an atom that moved alone could be far faster. The root mean square of all the frequencies at Γ, with the three acoustic ones as zero, is 305 cm⁻¹."]}, "run_times": {"this_calculation": ["Our DFT code, r²SCANh DFPT Γ-point phonons with their ground state (6 atoms, 81 k-points): 9.3 min on 16 vCPUs (AMD EPYC).", "Our DFT code, r²SCAN DFPT Γ-point phonons with their ground state, 2 runs (6 atoms): 31 s (81 k-points) and 83 s (160 k-points) on 16 vCPUs.", "Together these used 3.0 vCPU-hours."]}}